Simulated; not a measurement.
{"formula": "PtO2", "space_group": "P6_3mc", "property": "infrared spectrum", "method": {"name": "r²SCAN+rVV10, from the harmonic vibrations at Γ and the Born charges, with the response to a field in r²SCAN", "program": "dft", "known_error": "In our tests of r²SCAN on 200 measured infrared and Raman lines of 41 crystals, half of the frequencies were within 1.6% and nine in ten within 7%, soft ones worst, but no intensity was compared with a measurement."}, "notes": ["By symmetry, the optical modes are 3E2, seen in Raman spectra alone; 2A1 + 2E1, seen in both Raman and infrared spectra; and 3B1, seen in neither.", "Only a few kinds of bond are examined in naming a mode's motion, so it may also stretch others.", "The lines are at their harmonic, transverse frequencies. Stability away from Γ wasn't calculated. Intensities are areas, averaged over directions and for a mole of the formula as it's written. A relative one has the largest as 100, and is null where symmetry forbids the line. Brackets give the direction of the field that is absorbed. Only the main shares of the kinetic energy are given.", "The values leave out spin–orbit coupling.", "The remaining notes are on the crystal's structure and ground state.", "In our tests on compounds of Rh, Ir, Pd, Pt or Au with oxygen or a halogen, the gap in r²SCAN+rVV10 was typically 30 to 50% narrower than HSE06's, which may itself be too wide."], "caution": "Some of these results are doubtful; see the notes after them.", "values": {"infrared_active_lines": 4, "strongest_line_cm-1": 565, "its_intensity_km_per_mol": 730, "total_intensity_km_per_mol": 1472, "highest_polar_longitudinal_frequency_cm-1": 651, "lines": [{"frequency_cm-1": 36, "symmetry": "E2", "relative_intensity": null, "raman_active": true, "kinetic_energy": "Pt 87%"}, {"frequency_cm-1": 62, "symmetry": "B1", "relative_intensity": null, "raman_active": false, "kinetic_energy": "Pt 87%"}, {"frequency_cm-1": 509, "symmetry": "B1", "relative_intensity": null, "raman_active": false, "kinetic_energy": "O 100%"}, {"frequency_cm-1": 525, "symmetry": "A1 (∥ c)", "relative_intensity": 0, "raman_active": true, "kinetic_energy": "O 100%"}, {"frequency_cm-1": 554, "symmetry": "E2", "relative_intensity": null, "raman_active": true, "kinetic_energy": "O 100%", "motion": "stretches Pt–O"}, {"frequency_cm-1": 557, "symmetry": "E1 (⊥ c)", "relative_intensity": 97, "raman_active": true, "kinetic_energy": "O 93%", "motion": "stretches Pt–O"}, {"frequency_cm-1": 565, "symmetry": "E1 (⊥ c)", "relative_intensity": 100, "raman_active": true, "kinetic_energy": "O 93%", "motion": "stretches Pt–O"}, {"frequency_cm-1": 573, "symmetry": "E2", "relative_intensity": null, "raman_active": true, "kinetic_energy": "O 87%", "motion": "stretches Pt–O"}, {"frequency_cm-1": 580, "symmetry": "A1 (∥ c)", "relative_intensity": 5, "raman_active": true, "kinetic_energy": "O 86%"}, {"frequency_cm-1": 606, "symmetry": "B1", "relative_intensity": null, "raman_active": false, "kinetic_energy": "O 87%"}]}, "structure": {"cell": {"a": 3.118, "c": 8.246}, "sites": [["Pt", "2b", "1/3", "2/3", 0], ["O", "2a", 0, 0, 0.1133], ["O", "2b", "1/3", "2/3", 0.387]], "relaxed_in": "r²SCAN+rVV10", "starting_structure": "a calculated one from the Materials Project"}, "ground_state": {"method": "r²SCAN+rVV10", "program": "dft", "energy_above_hull_meV_per_atom": 73, "magnetic_order": "none"}, "notes_on_the_results": {"notes": ["The second strongest line, at 557 cm⁻¹, is 97% as strong as the strongest, so a small error could make them change places.", "The Born charges, as means over directions and each element's atoms, are 3.32 for Pt and −1.66 for O. A line's dipole needn't follow from the mean Born charges, since their principal values run from 0.96 to 4.50 for Pt and from −2.30 to −0.48 for O.", "The remaining notes are on the crystal's structure and ground state.", "The crystal lies 73 meV per atom above another structure of this formula, a measured one (COD 1530633) in space group Pnnm."]}, "run_times": {"this_property": ["r²SCAN+rVV10 finite-difference Γ-point phonons with their ground state (6 atoms, 324 k-points): 18 s on 16 vCPUs (Intel Xeon).", "r²SCAN DFPT permittivity and Born charges with their ground state (6 atoms, 324 k-points, further k-points of its own for the field's response): 10 s on 4 vCPUs (AMD EPYC).", "Together these used 5.5 vCPU-minutes."]}}